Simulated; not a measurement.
{"material": "amorphous Al₅₆Ti₂₉Sc₁₅ oxide", "nominal_atomic_percent": {"Al": 21.17, "O": 62.19, "Sc": 5.67, "Ti": 10.96}, "how_its_cells_were_made": "The learned potential PET-MAD-S 1.6 cooled 6 melts of about 100 atoms (starting temperature 3200 to 4000 K) at 70 to 87 K/ps, with its pressure corrected to DFT's, to 45% of their starting temperature, and then to 300 K in a few ps. VASP, in r²SCAN+rVV10 without spin, then relaxed each glass's atoms and volume at 0 K. Springs kept the hot anions from pairing. So fast a quench leaves more disorder than a real glass has, and the composition may really crystallise or unmix.", "cell": "Number 4 of 6. One cell's values scatter about the glass's.", "atoms_in_the_cell": {"Al": 22, "O": 64, "Sc": 6, "Ti": 11}, "structure": {"method": "A learned potential's quench, last relaxed in r²SCAN+rVV10 by our DFT code.", "cubic_cell_side_angstrom": 10.422, "positions_angstrom": {"Al": [[7.59, 8.04, 1.82], [6.02, 8.95, 4.69], [7.3, 6.56, 6.02], [10.36, 0.05, 2.26], [8.89, 9.12, 4.34], [2.69, 2.43, 2.45], [7.48, 4.23, 7.97], [4.99, 4.43, 5.6], [5.1, 4.84, 2.31], [0.26, 3.23, 3.26], [2.0, 6.69, 9.62], [6.9, 3.57, 0.5], [8.78, 9.08, 7.32], [9.78, 1.93, 0.56], [2.1, 5.51, 1.92], [9.58, 6.25, 3.41], [10.1, 7.25, 0.9], [7.75, 7.09, 8.95], [7.02, 0.59, 1.9], [4.01, 4.46, 9.83], [5.63, 2.33, 3.24], [1.1, 8.85, 4.21]], "O": [[0.31, 1.89, 2.16], [6.76, 3.11, 9.07], [3.34, 3.75, 5.89], [6.69, 3.77, 2.39], [6.05, 7.55, 8.84], [8.74, 0.72, 1.52], [0.74, 4.88, 6.08], [3.51, 1.27, 7.17], [10.04, 7.78, 4.34], [3.02, 1.38, 3.83], [0.67, 2.54, 4.8], [2.7, 1.13, 1.25], [7.03, 9.52, 0.81], [1.28, 8.08, 0.09], [4.35, 5.27, 8.31], [8.16, 9.76, 5.81], [7.93, 5.39, 9.27], [5.43, 5.33, 4.08], [5.4, 4.64, 0.5], [8.54, 2.93, 5.64], [7.82, 9.7, 8.67], [6.49, 1.76, 0.55], [8.8, 1.23, 9.56], [5.23, 0.74, 2.37], [6.62, 4.96, 6.59], [1.75, 3.92, 2.6], [0.55, 2.86, 9.95], [5.34, 0.09, 9.19], [8.77, 3.53, 0.55], [3.74, 7.52, 9.63], [5.98, 7.34, 1.27], [9.25, 3.86, 7.9], [0.22, 5.92, 9.97], [2.65, 5.34, 0.22], [8.16, 6.08, 4.62], [10.12, 10.26, 3.99], [7.36, 8.85, 3.46], [2.21, 6.91, 7.83], [2.3, 0.09, 9.13], [1.6, 9.52, 2.54], [4.64, 8.54, 3.66], [2.0, 4.1, 8.31], [0.88, 1.98, 7.25], [3.67, 6.0, 2.56], [4.27, 3.21, 2.44], [5.51, 0.03, 5.42], [0.28, 0.16, 0.37], [3.97, 6.12, 6.05], [9.47, 8.86, 1.67], [8.85, 7.87, 10.04], [8.6, 6.6, 1.93], [2.31, 7.47, 4.39], [3.92, 9.46, 0.86], [3.64, 2.71, 9.71], [6.51, 1.33, 7.32], [10.42, 9.19, 7.75], [1.85, 9.82, 5.55], [4.04, 8.91, 7.3], [5.97, 7.63, 5.79], [8.29, 7.33, 7.27], [5.86, 2.95, 4.93], [7.25, 1.43, 3.48], [9.5, 4.43, 3.43], [0.65, 6.42, 2.22]], "Sc": [[2.19, 1.44, 5.61], [7.27, 1.31, 5.47], [7.62, 4.2, 4.19], [3.55, 10.09, 2.89], [1.87, 9.12, 7.45], [4.48, 1.13, 0.32]], "Ti": [[1.95, 2.36, 8.79], [9.74, 4.41, 9.63], [4.86, 0.17, 7.24], [10.27, 3.27, 6.31], [7.01, 1.15, 9.06], [8.9, 9.8, 10.34], [2.41, 5.08, 6.78], [2.0, 9.8, 0.32], [5.24, 8.35, 0.03], [4.42, 7.08, 7.85], [3.96, 6.91, 4.23]]}}, "density": {"method": "The volume that VASP's r²SCAN+rVV10 gave after the learned potential's quench.", "known_error": "It was 4% from the measured density (root mean square) in 45 oxide glasses and dense films.", "g_per_cm3": 3.54}, "thermal_conductivity": {"method": "Calculated by the harmonic theory of Allen and Feldman, in r²SCAN+rVV10 without spin, by our plane-wave PAW DFT code. That relaxed the cell's atoms again at its volume, to 0.003 eV/Å, and found its force constants by perturbation theory, at 500 eV and Γ. They were interpolated to 4×4×4 wavevectors, with the long-ranged forces of the Born charges. A mode's diffusivity sums its couplings to the others by the heat flux, and we gave that sum's delta function a Gaussian's standard deviation of 1.4 meV, which is four spacings of the lower half of the modes. The modes have Bose–Einstein statistics, and the structure is frozen at every temperature. Anharmonicity, the long free paths of sound waves, any electrons' heat and a film's interfaces are left out.", "known_error": "It usually reads low, and it failed its check on films. For about 55 bulk oxide glasses at room temperature, it gave a median 0.8 of the measured value, and 0.65 to 1.1 for eight in ten. About a quarter of those were measured as diffusivities, which we multiplied by our own heat capacities. For 19 oxide and nitride films the median was 0.8 too, but that range was 0.5 to 1.6, and it predicted the changes between one laboratory's films no better than assuming none. In–Zn and In–Ga–Zn oxides read 0.45 to 0.75, and no oxide of Hf or Zr could be checked. Other temperatures are nearly unchecked, and the cold values can be much lower still, as Si₃N₄'s was at 100 K.", "at_300_k_w_per_m_k": 1.32, "along_x_y_and_z_at_300_k_w_per_m_k": [1.4, 1.24, 1.33], "by_temperature_w_per_m_k": {"100 K": 0.529, "150 K": 0.821, "200 K": 1.04, "250 K": 1.21, "300 K": 1.32, "400 K": 1.47, "500 K": 1.56, "600 K": 1.61}}, "dielectric_response": {"method": "Perturbation theory in r²SCAN+rVV10 by our DFT code, on a shifted 2×2×2 mesh, with the ions' part from the harmonic modes at Γ. One soft mode can dominate that part in a cell.", "known_error": "These weren't themselves checked against measurements. In 356 oxide cells both constants were a median 2% above those of a method in VASP, whose static constant erred by about 25% against measured oxides. That one was 1.6 to 1.8 times too high for five of nine films with much La or Zr, and only 0.4 to 0.6 of the four highest measured constants, those of Nb₂O₅, SrTa₂O₆, LaLuO₃ and a bismuth borate.", "electronic_dielectric_constant": 3.84, "static_dielectric_constant": 15.5, "mean_born_charges_e": {"Al": 2.98, "O": -2.15, "Sc": 3.76, "Ti": 4.48}}, "run_times": ["r²SCAN+rVV10 relaxation, perturbation theory with a field and Allen–Feldman sums in our DFT code (103 atoms): 452 s on 16 vCPUs (AMD EPYC)."]}